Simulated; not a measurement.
{"material": "amorphous SiO₂/largely crystalline HfO₂ with an oxide layer of 75% Ta and 25% Ca", "family": "dipole layers between amorphous silica and largely crystalline hafnia", "design": {"dopant": "Ca", "codopant": "Ta", "share": 75}, "added_cations_1e14_per_cm2": {"Ca": 1.81, "Ta": 5.44}, "method": "Learned potentials made this structure. NEP89 quenched the two films, and PET-MAD relaxed them, and then, with every mass set to 25 u, melted the middle of the stack at 5000 K, held it at 3200 K for 4.5 ps, cooled it to 1400 K in 9 ps and then to 100 K, and relaxed it. r²SCAN at 500 eV (PAW, Γ point, dipole correction) then relaxed it for up to 12 steps, towards 0.12 eV/Å. Atoms tagged 0 stayed where the potentials put them, and those tagged 2 moved as one body. The undoped stacks' and crystalline oxides' values were calculated beforehand in the DFT code, with the same PAW files. A threshold shift is the vacuum step of a blank, which is the same stack with a layer of HfO₂, less this stack's.", "check_against_measurements": "This method missed its check: for six elements, differences between mean shifts were 0.32 V off, where 0.25 was allowed and predicting no change gives 0.44. That supports a large change's direction, and not its size. The other quantities are unchecked. No measured shift was compared for Ca.", "limits": "There is no silicon channel, gate metal or fixed charge, and the layer was put at the interface by hand. The potentials have no explicit long-range electrostatics. PET-MAD's energies favour large dipoles more than r²SCAN's do, so it probably exaggerates differences between layers. The slab's free faces can set its gap. The melt's height is fixed by an assumed volume for each oxide, which the added thickness mostly repeats.", "note": "This is one small glass. Its step scatters from glass to glass by 0.6 to 1.2 V, depending on the layer, so only the mean of many is a prediction. A state's shares are as the DFT code divides it among the atoms, and another division would give other shares.", "zero_of_the_shifts": "The blank only adds HfO₂ to HfO₂, which should shift nothing, yet its vacuum step lies 0.26 ± 0.05 V from that of the stack with no layer, for an unknown cause. So the zero of these shifts is unsure by about that much, and those from the blank were mostly more negative than the measured ones.", "threshold_shift_of_all_cells_V": {"mean": -0.268, "standard_error": 0.07, "cells": 128, "mean_from_the_stack_with_no_layer": -0.003}, "r2SCAN": {"vacuum_step_hafnia_less_silica_eV": -0.713, "slab_gap_eV": 3.704, "highest_filled_state_shares": {"O": 0.96, "Si": 0.0, "Hf": 0.04, "Ta": 0.0, "Ca": 0.0}, "lowest_empty_state_shares": {"O": 0.33, "Si": 0.04, "Hf": 0.01, "Ta": 0.62, "Ca": 0.01}, "threshold_shift_V": -0.812, "largest_force_left_eV_per_angstrom": 0.096, "dopants": {"Ca": {"effective_coordination_number": 5.4, "oxygen_bond_angstrom": 2.377, "share_of_its_oxygens_on_Si": 0.27, "share_of_its_oxygens_on_Hf": 0.64}, "Ta": {"effective_coordination_number": 4.94, "oxygen_bond_angstrom": 1.931, "share_of_its_oxygens_on_Si": 0.31, "share_of_its_oxygens_on_Hf": 0.59}}, "Si_O_Si_bridges": 42, "oxygens_on_one_Si": 12, "O_O_bonds": 0}, "structure_from_the_learned_potentials": {"cell_angstrom": [10.5, 10.5, 29.0], "elements": "O Si Si O O O Si O O O O Si O Si Si O Si Si O O O Si Si O O O O O O O O O Si O O O Si Si O O O Si O O O O Si O Si O Si O O O O Si O O Si Si O O Si Si O O Si O Si O O O Hf O O Hf O O Hf O O O Hf Hf Hf O O Hf O O Hf O O Hf O O O Hf O O O O O O Hf Hf O O O O O O O O O O O Hf Hf O O O O O O Hf Hf O O Hf O O Hf Hf Hf O O O O Hf O Hf Hf Hf O O Ta O O Ta Ca Ta O O O O Ca O O Ta O O Ta O O O O Ta O", "tags": "1101111001111010111110111011011110010100000000110000011001111100100100001221221122211221221112221111111221112112122212211121221222112222211112211111111111111111111111111", "positions_angstrom": [[9.483, 1.712, 10.133], [1.752, 8.052, 9.151], [0.545, 3.571, 8.612], [10.39, 3.007, 12.428], [10.177, 4.296, 9.767], [6.2, 7.36, 12.548], [3.084, 2.218, 10.324], [4.433, 6.752, 5.025], [5.133, 9.379, 5.521], [8.899, 9.819, 10.473], [4.857, 5.473, 9.266], [8.692, 4.883, 10.18], [8.507, 6.962, 14.045], [8.955, 9.348, 6.662], [4.587, 7.428, 12.889], [5.259, 4.156, 5.081], [10.341, 7.497, 11.468], [7.737, 7.731, 12.864], [0.115, 8.841, 12.351], [4.503, 1.987, 9.47], [8.698, 4.847, 11.797], [8.358, 6.497, 7.915], [3.684, 9.812, 10.931], [7.319, 4.151, 20.228], [1.762, 2.659, 9.384], [4.256, 7.725, 7.463], [8.765, 6.344, 9.453], [0.468, 6.239, 12.201], [6.817, 6.023, 7.839], [4.496, 7.644, 14.483], [8.7, 7.495, 11.559], [7.948, 9.393, 12.964], [5.582, 0.756, 9.187], [9.848, 2.943, 7.638], [9.446, 10.3, 7.876], [3.932, 8.761, 12.155], [4.066, 5.213, 5.459], [9.366, 1.958, 11.751], [5.896, 3.523, 7.492], [5.955, 1.586, 5.566], [10.474, 4.151, 5.348], [6.244, 3.152, 5.946], [1.408, 8.662, 7.699], [2.59, 8.597, 5.458], [10.284, 9.016, 5.736], [8.441, 7.936, 7.236], [3.89, 1.474, 15.053], [9.917, 0.642, 12.552], [6.064, 0.06, 6.18], [7.864, 3.404, 5.759], [1.165, 8.214, 6.166], [2.559, 4.74, 5.012], [1.379, 4.453, 7.515], [7.212, 0.95, 9.246], [2.946, 0.778, 11.156], [1.242, 4.994, 5.963], [0.971, 6.608, 5.995], [2.515, 6.621, 9.053], [9.278, 9.733, 12.057], [8.765, 0.444, 9.305], [5.146, 10.118, 10.272], [7.296, 4.207, 9.62], [9.262, 3.897, 6.423], [3.867, 6.323, 8.252], [2.703, 9.101, 9.881], [5.434, 0.229, 7.679], [4.122, 8.143, 5.864], [0.419, 7.76, 9.995], [6.134, 4.733, 8.553], [9.126, 5.378, 7.065], [7.634, 10.082, 6.022], [3.843, 5.244, 7.058], [3.488, 0.13, 17.785], [5.544, 7.734, 22.172], [5.543, 10.458, 21.978], [8.911, 8.372, 19.715], [9.044, 7.734, 22.17], [7.296, 5.248, 23.933], [5.521, 3.923, 16.321], [7.039, 1.638, 20.31], [9.046, 10.457, 21.979], [0.293, 2.807, 23.983], [9.044, 3.955, 23.56], [9.211, 3.315, 20.113], [5.39, 8.599, 19.9], [3.793, 5.248, 23.933], [9.042, 2.483, 22.17], [3.75, 5.759, 18.739], [3.793, 8.056, 23.985], [7.294, 2.806, 23.988], [0.493, 5.674, 18.523], [8.562, 7.181, 18.121], [4.386, 5.738, 16.65], [9.045, 9.204, 23.562], [0.294, 8.056, 23.985], [0.295, 10.499, 23.935], [4.366, 2.235, 16.439], [2.159, 3.006, 19.868], [2.94, 2.3, 14.018], [1.528, 4.57, 13.753], [3.743, 4.346, 20.231], [0.476, 4.191, 20.122], [4.584, 4.262, 14.504], [0.293, 5.249, 23.933], [2.045, 3.954, 23.56], [8.629, 6.43, 16.003], [2.16, 4.462, 18.296], [4.124, 8.88, 16.936], [7.294, 10.497, 23.935], [3.945, 1.858, 20.327], [0.402, 1.674, 20.312], [9.046, 5.208, 21.976], [7.267, 5.102, 16.688], [2.045, 10.457, 21.978], [5.545, 5.208, 21.977], [5.545, 2.483, 22.173], [10.466, 6.176, 16.677], [5.545, 3.955, 23.56], [7.294, 6.619, 22.459], [3.312, 3.373, 11.463], [9.111, 1.928, 18.683], [5.485, 4.365, 18.434], [2.045, 2.482, 22.17], [0.17, 6.976, 20.169], [3.794, 2.807, 23.986], [3.794, 1.368, 22.461], [5.448, 3.28, 20.217], [7.295, 8.056, 23.987], [2.043, 5.208, 21.977], [2.044, 9.204, 23.561], [7.354, 6.916, 20.376], [3.606, 9.537, 19.664], [0.293, 6.618, 22.459], [5.545, 9.204, 23.562], [0.293, 1.368, 22.46], [2.044, 7.734, 22.169], [3.794, 10.498, 23.936], [0.134, 9.504, 19.927], [1.644, 9.695, 18.055], [1.884, 8.459, 19.807], [6.904, 3.174, 14.934], [7.293, 1.368, 22.461], [3.794, 6.619, 22.459], [7.279, 5.638, 18.798], [2.13, 7.015, 18.445], [5.283, 0.944, 14.296], [10.154, 4.768, 13.148], [6.919, 7.758, 16.038], [2.082, 1.6, 18.428], [7.078, 1.616, 14.021], [0.911, 0.923, 14.684], [0.249, 0.599, 18.51], [7.808, 2.055, 12.277], [8.45, 1.003, 14.97], [5.569, 10.376, 18.418], [6.843, 2.064, 17.495], [8.827, 2.863, 16.551], [3.819, 6.02, 12.556], [8.881, 10.03, 18.247], [3.272, 4.23, 13.194], [9.108, 4.632, 18.513], [9.357, 4.608, 14.797], [5.113, 7.507, 16.276], [3.842, 7.078, 20.369], [7.224, 9.441, 20.031], [0.109, 1.211, 16.73], [2.919, 0.346, 15.701], [7.31, 0.678, 18.672], [5.554, 7.134, 18.438]]}, "structure_after_r2SCAN": {"cell_angstrom": [10.5, 10.5, 29.0], "elements": "O Si Si O O O Si O O O O Si O Si Si O Si Si O O O Si Si O O O O O O O O O Si O O O Si Si O O O Si O O O O Si O Si O Si O O O O Si O O Si Si O O Si Si O O Si O Si O O O Hf O O Hf O O Hf O O O Hf Hf Hf O O Hf O O Hf O O Hf O O O Hf O O O O O O Hf Hf O O O O O O O O O O O Hf Hf O O O O O O Hf Hf O O Hf O O Hf Hf Hf O O O O Hf O Hf Hf Hf O O Ta O O Ta Ca Ta O O O O Ca O O Ta O O Ta O O O O Ta O", "tags": "1101111001111010111110111011011110010100000000110000011001111100100100001221221122211221221112221111111221112112122212211121221222112222211112211111111111111111111111111", "positions_angstrom": [[9.542, 1.746, 10.089], [1.788, 8.091, 9.144], [0.545, 3.571, 8.612], [10.323, 3.054, 12.457], [10.189, 4.29, 9.776], [6.109, 7.397, 12.379], [3.095, 2.277, 10.233], [4.433, 6.752, 5.025], [5.133, 9.379, 5.521], [8.799, 9.909, 10.444], [4.859, 5.476, 9.261], [8.696, 4.877, 10.153], [8.451, 6.944, 13.813], [8.955, 9.348, 6.662], [4.502, 7.507, 12.72], [5.259, 4.156, 5.081], [10.256, 7.575, 11.389], [7.636, 7.778, 12.706], [0.004, 8.887, 12.323], [4.526, 2.066, 9.398], [8.636, 4.858, 11.757], [8.358, 6.497, 7.915], [3.713, 9.908, 10.827], [7.21, 4.408, 19.946], [1.756, 2.646, 9.317], [4.256, 7.725, 7.463], [8.812, 6.333, 9.43], [0.367, 6.296, 12.082], [6.817, 6.023, 7.839], [4.365, 7.735, 14.293], [8.612, 7.592, 11.406], [7.847, 9.424, 12.898], [5.619, 0.846, 9.145], [9.848, 2.943, 7.638], [9.446, 10.3, 7.876], [3.891, 8.867, 12.042], [4.066, 5.213, 5.459], [9.334, 2.018, 11.7], [5.896, 3.523, 7.492], [5.955, 1.586, 5.566], [10.474, 4.151, 5.348], [6.244, 3.152, 5.946], [1.408, 8.662, 7.699], [2.59, 8.597, 5.458], [10.284, 9.016, 5.736], [8.441, 7.936, 7.236], [3.77, 1.639, 14.83], [9.838, 0.694, 12.516], [6.064, 0.06, 6.18], [7.864, 3.404, 5.759], [1.165, 8.214, 6.166], [2.559, 4.74, 5.012], [1.379, 4.453, 7.515], [7.242, 1.083, 9.145], [2.954, 0.85, 11.059], [1.242, 4.994, 5.963], [0.971, 6.608, 5.995], [2.521, 6.64, 9.062], [9.183, 9.792, 12.023], [8.77, 0.514, 9.263], [5.206, 10.233, 10.256], [7.307, 4.203, 9.589], [9.262, 3.897, 6.423], [3.867, 6.323, 8.252], [2.79, 9.172, 9.746], [5.434, 0.229, 7.679], [4.122, 8.143, 5.864], [0.436, 7.888, 9.972], [6.134, 4.733, 8.553], [9.126, 5.378, 7.065], [7.634, 10.082, 6.022], [3.843, 5.244, 7.058], [3.393, 0.365, 17.526], [5.429, 8.027, 21.862], [5.428, 10.75, 21.669], [8.801, 8.638, 19.429], [8.928, 8.027, 21.861], [7.18, 5.541, 23.623], [5.442, 4.093, 16.106], [6.924, 1.893, 20.026], [8.931, 10.75, 21.669], [0.178, 3.1, 23.673], [8.928, 4.248, 23.25], [9.1, 3.587, 19.804], [5.293, 8.854, 19.627], [3.678, 5.541, 23.624], [8.926, 2.776, 21.861], [3.632, 5.991, 18.451], [3.678, 8.349, 23.676], [7.178, 3.099, 23.679], [0.4, 5.94, 18.225], [8.416, 7.439, 17.843], [4.286, 5.939, 16.401], [8.93, 9.497, 23.252], [0.179, 8.349, 23.675], [0.179, 10.792, 23.626], [4.24, 2.406, 16.211], [2.043, 3.269, 19.566], [2.82, 2.455, 13.798], [1.461, 4.714, 13.665], [3.63, 4.585, 19.946], [0.365, 4.459, 19.828], [4.506, 4.403, 14.283], [0.177, 5.542, 23.624], [1.929, 4.247, 23.25], [8.529, 6.64, 15.809], [2.048, 4.698, 17.989], [4.05, 9.105, 16.678], [7.178, 10.79, 23.626], [3.838, 2.099, 20.003], [0.285, 1.948, 20.005], [8.93, 5.501, 21.666], [7.12, 5.338, 16.43], [1.929, 10.75, 21.669], [5.429, 5.501, 21.668], [5.429, 2.776, 21.863], [10.394, 6.521, 16.412], [5.429, 4.248, 23.25], [7.178, 6.912, 22.15], [3.293, 3.478, 11.308], [8.983, 2.155, 18.41], [5.371, 4.629, 18.18], [1.929, 2.775, 21.861], [0.049, 7.248, 19.859], [3.679, 3.1, 23.676], [3.678, 1.661, 22.152], [5.337, 3.503, 19.9], [7.179, 8.349, 23.678], [1.928, 5.501, 21.667], [1.929, 9.497, 23.251], [7.223, 7.202, 20.082], [3.504, 9.784, 19.394], [0.178, 6.911, 22.149], [5.429, 9.497, 23.252], [0.177, 1.661, 22.151], [1.928, 8.027, 21.859], [3.678, 10.791, 23.627], [0.029, 9.773, 19.656], [1.545, 9.928, 17.792], [1.779, 8.708, 19.521], [6.808, 3.335, 14.695], [7.178, 1.661, 22.152], [3.678, 6.912, 22.15], [7.15, 5.891, 18.533], [2.032, 7.257, 18.169], [5.134, 1.088, 14.069], [10.086, 4.864, 13.111], [6.834, 7.988, 15.701], [1.971, 1.837, 18.149], [6.933, 1.74, 13.836], [0.835, 1.124, 14.44], [0.154, 0.841, 18.245], [7.755, 2.114, 12.112], [8.207, 1.085, 14.874], [5.466, 10.618, 18.142], [6.678, 2.371, 17.284], [8.707, 3.026, 16.293], [3.705, 6.142, 12.331], [8.77, 10.269, 17.973], [3.178, 4.373, 13.014], [9.0, 4.896, 18.205], [9.316, 4.708, 14.766], [5.045, 7.713, 16.059], [3.747, 7.333, 20.066], [7.122, 9.722, 19.754], [-0.002, 1.423, 16.462], [2.792, 0.517, 15.466], [7.199, 0.92, 18.405], [5.469, 7.378, 18.155]]}, "run_times": ["melt and quench of 2 cells with the learned potential PET-MAD, 64 runs (169 atoms): 2,121 to 4,996 s each on 4 vCPUs (AMD EPYC, Intel Xeon).", "r²SCAN relaxation, 128 runs (169 atoms): 104 to 1,045 s each on 16 vCPUs (AMD EPYC, Intel Xeon).", "HSE06 single point, 4 runs (169 atoms): 406 to 755 s each on 16 vCPUs (AMD EPYC)."]}